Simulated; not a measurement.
{"formula": "AgRh2S4", "space_group": "Fd-3m", "property": "electric field gradients and quadrupole couplings", "method": {"name": "r²SCAN", "program": "dft", "known_error": "In our tests on 74 crystals, 83 quadrupole couplings of various elements lay typically 10% from the measured ones, and within 25% four times in five, though small ones can be far off."}, "notes": ["The gradients are for atoms at rest. Vzz is the tensor's principal value of largest size. A coupling is the size of eQVzz/h, for the isotope's tabulated quadrupole moment Q (Stone, IAEA, INDC(NDS)-0833, 2021)."], "caution": "Some of these results are doubtful; see the notes after them.", "structure": {"origin_choice": 2, "cell": {"a": 10.089}, "sites": [["Ag", "8a", 0.125, 0.125, 0.125], ["Rh", "16d", 0.5, 0.5, 0.5], ["S", "32e", 0.2658, 0.2658, 0.2658]], "relaxed_in": "r²SCAN", "starting_structure": "a calculated one, made by putting other elements into a structure from the Materials Project or the Crystallography Open Database and relaxing it with the learned potential PET-OMat"}, "values": {"sites": {"Ag": {"Vzz_1e21_V_per_m2": 0.0}, "Rh": {"Vzz_1e21_V_per_m2": -3.77, "asymmetry": 0.0}, "S": {"Vzz_1e21_V_per_m2": -0.44, "asymmetry": 0.0, "Vzz_axis": "along ⟨111⟩ (towards a neighbouring Ag)", "isotope": "33S", "quadrupole_coupling_size_MHz": 0.744, "highest_NQR_line_MHz": 0.372}}}, "ground_state": {"method": "r²SCAN", "program": "dft", "energy_above_hull_meV_per_atom": 17, "magnetic_order": "none"}, "notes_on_the_results": {"notes": ["Among the atoms of S, Vzz lies along 4 different directions.", "By Löwdin's projections, S's p orbital along the axis of Vzz holds 1.53 electrons, and the two across it 1.48 each on average. These counts move charge from anions to cations, so they compare only between sites with like neighbours, and to about 0.03 electron. In our tests an imbalance of under 0.2 electron followed the gradient poorly.", "At Rh, a coarser mesh of k-points may change the gradient by up to a quarter, or by 0.04 × 10²¹ V/m² where it is small."]}, "run_times": {"this_property": ["r²SCAN single point with electric field gradients, 2 runs (14 atoms): 8 s (7×7×7 k-mesh) and 15 s (9×9×9 k-mesh) on 4 vCPUs (AMD EPYC).", "r²SCAN single point (14 atoms, 7×7×7 k-mesh): 14 s on 4 vCPUs (AMD EPYC).", "Together these used 2.5 vCPU-minutes."]}}